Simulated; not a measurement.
{"formula": "Ti3W2MoB4", "space_group": "Amm2", "property": "plasma frequency and Fermi velocity", "method": {"name": "r²SCAN", "program": "The DFT code and BoltzTraP2 26.3.1", "known_error": "In our tests on 28 metals, its plasma frequencies missed the measured ones by 13% in the median and were mostly too high, most of all in the magnets Fe and FeSn, at 1.7 and 2.6 times the measured."}, "notes": ["BoltzTraP2 interpolated the bands from 300 irreducible k-points. The sums over the Fermi surface are at 300 K, without spin–orbit coupling. The plasma frequency is Drude's, unscreened. All electrons are taken to have one mean free path λ, which isn't calculated. Correlations that make electrons heavier are left out."], "structure": {"cell": {"a": 3.155, "b": 8.385, "c": 8.539}, "sites": [["Ti", "2a", 0, 0, 0], ["Ti", "4e", 0.5, 0.2496, 0.076], ["W", "4d", 0, 0.1766, 0.3264], ["Mo", "2a", 0, 0, 0.6465], ["B", "2b", 0.5, 0, 0.2163], ["B", "2b", 0.5, 0, 0.4349], ["B", "4e", 0.5, 0.1095, 0.8252]], "relaxed_in": "r²SCAN", "starting_structure": "a calculated one, made by putting other elements into a structure from the Materials Project or the Crystallography Open Database and relaxing it with the learned potential PET-OMat"}, "values": {"plasma_frequency_eV": 3.89, "rms_fermi_velocity_1e5_m_per_s": 4.56, "resistivity_times_mean_free_path_1e-16_ohm_m2": 15.4, "lowest_plasma_frequency_eV": 3.05, "highest_plasma_frequency_eV": 5.16, "resistivity_times_mean_free_path_along_best_axis_1e-16_ohm_m2": 9.0, "resistivity_times_mean_free_path_along_worst_axis_1e-16_ohm_m2": 24.0}, "ground_state": {"method": "r²SCAN", "program": "dft", "energy_above_hull_meV_per_atom": 41, "magnetic_order": "none"}, "notes_on_the_results": {"notes": ["The plasma frequency is 5.16 eV along a, 3.08 along c and 3.05 along b, with a root mean square of 3.89. On their own k-mesh, these sums have 0.31 states per eV and atom at the Fermi level.", "The resistivity times λ is 9.00 × 10⁻¹⁶ Ω m² along a, 23.7 along c and 24.0 along b, with a harmonic mean of 15.4."]}, "run_times": {"this_property": ["r²SCAN single point with band energies (10 atoms, 400 k-points, bands at 118 k-points): 19 s on 4 vCPUs (AMD EPYC).", "r²SCAN single point with band energies, 2 runs (10 atoms, 400 k-points): 13 s (bands at 300 k-points) and 13 s (bands at 320 k-points) on 16 vCPUs (AMD EPYC).", "BoltzTraP2, band interpolation and Boltzmann transport, 2 runs (10 atoms, 6 bands): 4 s (118 irreducible k-points) and 4 s (300 irreducible k-points) on 4 vCPUs (Intel Xeon).", "Together these used 8.7 vCPU-minutes."]}}